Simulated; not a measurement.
{"step": "Al(CH3)3* → Al(CH3)2* + CH3*", "covered_by": "Cl*, 12 in the cell, or 8.6 a nm²", "face": "Al₃Ta(110)", "about": "Part of a network of reactions for the thermal atomic layer deposition of Al3Ta on itself. The slab was cut from the crystal at rev-vdW-DF2's lattice (a = 3.846, c = 8.550 Å), and is 8.1 Å thick, with its lowest 57% of atoms held and Al outermost. In rev-vdW-DF2 it had the lowest surface energy of 23 endings of 9 low-index faces that aren't polar, each in its smallest cell, at chemical potentials midway between those of the film's equilibria with its two neighbouring solids. In rev-vdW-DF2's tests of this slab with Cl, CO and an adatom, a finer k-mesh than the energies' moved an energy of adsorption by up to 0.01 eV (0.7%), a wider cell (where the site was the same) by 0.01 eV (0.6%), and more held layers by 0.04 eV (2.3%), where the percentages are of those energies' mean size.", "method": "Plane-wave PAW DFT in our DFT code. rev-vdW-DF2 made the structures and vibrations, from starts that learned potentials proposed, and r²SCAN+rVV10, optB88-vdW and RPBE are single points on those structures. optB88-vdW is close kin to rev-vdW-DF2, so their agreement shows little. RPBE has no dispersion, so it binds large fragments too weakly, to the slab and to each other. A star marks what is adsorbed. Energies are electronic, with no zero-point energy unless they say so. PET-MAD ran with D3 dispersion. The slab is Al66Ta18, with its lowest 48 atoms held, in a cell of 1.40 nm² by 27.5 Å, with a dipole correction. Its k-mesh is 2×2 shifted for structures and 3×3 for energies, which are extrapolated from a Gaussian smearing of 0.2 eV. Each energy had a search for lower electronic states. rev-vdW-DF2's also tested for a magnet, and the other methods have spin only where it found one. In a bond or a structure the slab's atoms are marked (s) and the layer's (l), and z is from the slab's highest atom under the layer alone. Atoms count as bonded within 1.22 times the sum of their covalent radii plus 0.1 Å, and hollows of different stacking aren't told apart. Wavenumbers are with the slab held still, so by the reduced mass the stretch of a bond to one of its atoms is too low, by up to about half where that atom is much the lighter. The layer is held still too, so the stretch of a heavy atom's bond to one of its light atoms can be several times too low. The layer's copies are spectators, and whatever the equation names is added to them. Every structure has that same count, which stay whole on the slab but are arranged anew, and its energy is taken against the layer alone, as its own search arranged it, which needn't be the lowest way. What is added can squeeze the spectators into the rest of a small cell, which can cost more than on a wide face at this coverage. Only a metal atom that is added, bare or in a complex, may bond to spectators, and not if one of its ligands is their like. Any other bond to one counts as another species, and so as another step. Whether such a layer would form, or last at a process's temperature, isn't tested here. Each reactant and product is at its lowest found, in a cell of its own with the whole layer. But Al(CH3)3* was sought by landing the free molecule, so a lower form may lie behind a barrier. A path may pass through such a form, and the values still count from the given one.", "the_layer_alone_in_rev-vdW-DF2": {"copies_by_their_bonds": {"Cl to 2 Al": 7, "Cl to 2 Al and 1 Ta": 3, "Cl to 1 Al": 2}, "it_rebuilds_the_face": "It moves atoms of the slab by up to about 1.6 Å."}, "search": "The learned potential PET-MAD began 18 scans and 40 guesses with the bonds half made, tried tops in 64 further arrangements of the spectators, and refined the lowest. A further search put DFT's top on the clean face among the spectators. DFT tried only the lowest few paths, and a lower one may exist. Moves between sites, of the spectators too, are taken to be faster than the step.", "known_errors": ["Against 15 barriers of small molecules on Ru, Rh, Ir and NiAl, derived from measurements (three are those of functionals that match molecular beams, one of them RPBE), the mean absolute error was 0.41 eV (46% of the mean size) in rev-vdW-DF2, 0.50 (55%) in r²SCAN+rVV10, 0.35 (39%) in optB88-vdW and 0.16 (18%) in RPBE. On average rev-vdW-DF2 put the 7 from the gas 0.56 eV (77%) too low, the 5 splittings on the surface 0.29 eV (31%) too low and the 3 recombinations 0.28 eV (22%) too high. In rev-vdW-DF2, 29 differences between them of over 0.2 eV (0.87 on average) were 58% off, and 86% had the right sign. So rev-vdW-DF2 missed our pass mark (0.2 eV and 25%, with differences under 50% off and 85% right in sign). RPBE met it. Trends between faces are barely tested. No measured case had a halogen, a precursor or a large ligand, or was on Mo or a silicide.", "In all 26 whole reactions that were checked against tabulated enthalpies (of metal halides, carbonyls and RuO₄), all four methods put the way from the gaseous precursor to the film too far uphill, by a mean 1.6 to 1.9 eV a molecule (47% to 57% of the mean size). Their spread doesn't show this error, and how it's shared among the steps is unknown.", "That check is of clean faces. Among spectators only two values were checked, water's binding among O on Ru and CO's barrier to burning among O on Rh (with 0.44 of a layer, against the measured 0.5), and the mean absolute error was 0.18 eV (20% of the mean size) in rev-vdW-DF2, 0.33 (37%) in r²SCAN+rVV10, 0.18 (21%) in optB88-vdW and 0.27 (30%) in RPBE. These are too few for a pass.", "A lower arrangement may exist. A fragment that is no step's reactant has seldom had such a start.", "Of 161 random states and tops on covered faces, a search twice as long from another seed found one lower by over 0.1 eV for 29 (18%), by 1.12 eV at most, and only a higher one for 25. It found one for 1 of the 2 that had none.", "In 14 random cases with no spin in the narrower cells, VASP's r²SCAN+rVV10 gave the saddles' heights over their two ends within 0.008 eV of this program's on average (1.0% of their mean size), and 0.04 eV at worst."], "outcome": "On the lowest proposed path DFT couldn't converge this step's saddle, so the barrier is only an estimate, which may be too high or too low. The top is no stationary point: DFT relaxed it with its reacting coordinates held where PET-MAD's path was highest, and with springs on any other bond within the adsorbate that was about to part. ", "top_above_the_reactants_eV": {"clean": {"rev-vdW-DF2": 0.31, "r²SCAN+rVV10": 0.38, "RPBE": 0.27}}, "top_above_the_free_molecule_eV": {"clean": {"rev-vdW-DF2": -0.87, "r²SCAN+rVV10": -1.01, "RPBE": 0.01}}, "top_above_the_products_eV": {"clean": {"rev-vdW-DF2": 0.13, "r²SCAN+rVV10": 0.04, "optB88-vdW": 0.17, "RPBE": 0.26}}, "reaction_energy_eV": {"covered": {"r²SCAN+rVV10": -0.13, "optB88-vdW": -0.01, "RPBE": 0.25, "signs": "differ, but only by RPBE's"}, "clean": {"rev-vdW-DF2": 0.18, "r²SCAN+rVV10": 0.34, "optB88-vdW": 0.12, "RPBE": 0.01}}, "in_rev-vdW-DF2": {"apart": {"Al(CH3)3*": "it lies clear of the slab; Al to a spectator's Cl", "Al(CH3)2*": "it lies clear of the slab; Al to a spectator's Cl (×2)", "CH3*": "C to 2 Al"}, "at_the_top": {"bonds_to_the_slab_Å": {"C6–Al(s)": [2.02]}, "own_bonds_Å": {"Al1–C2": 1.94, "Al1–C10": 1.94}, "bader_charge_e": 0.13, "bader_charges_e": {"Al1": 2.24, "C2": -0.74, "C6": -0.66, "C10": -0.75}, "work_function_eV": {"the_layer_alone": 5.16, "with_it": 4.32}, "wavenumbers_cm-1": "33i 53 74 76 95 120 132 140 161 176 190 282 449 573 595 606 611 657 682 717 729 1122 1188 1190 1381 1390 1392 1395 1399 1405 2867 2931 2936 2978 3002 3008 3022 3026 3030", "to_the_nearest_spectators_Å": ["Al1–Cl(l) 2.20", "H9–Cl(l) 2.97", "H7–Cl(l) 3.01"]}}, "notes": ["Al(CH3)3* is bound differently on the clean face (Al to 2 Al and 1 Ta; C to 1 Al (×2)), so the two faces' values are of unlike states.", "Al(CH3)2* is bound differently on the clean face (Al to 4 Al and 1 Ta), so the two faces' values are of unlike states.", "On the clean face, the saddle's mode hardly changes the reacting Al–C distance, so it's mainly another motion, such as a turn, a slide or an approach to the slab.", "The two faces' tops are bound in unlike ways, so their difference includes a change of path.", "In RPBE the reactant lies above the free molecule at this structure, so barriers and rates from that state mean little there."], "doubts": ["The barrier to getting through the layer from the gas has no estimate here, and may be what limits this step.", "Some of these results are doubtful; see the notes after them."], "notes_on_the_results": {"doubts": ["Al(CH3)3*, with the layer, moves an atom of the slab by about 1.34 Å, so it doesn't simply lie on the face as that was cut.", "In rev-vdW-DF2 2 of 5 starts of Al(CH3)3* on the clean face didn't stay as they were. The lowest of those became Al(CH3)2* + CH3*, 0.03 eV above the given state, which may be short-lived.", "Al(CH3)2*, with the layer, moves an atom of the slab by about 1.56 Å, so it doesn't simply lie on the face as that was cut.", "CH3*, with the layer, moves an atom of the slab by about 1.79 Å, so it doesn't simply lie on the face as that was cut.", "The top, with the layer, moves an atom of the slab by about 2.06 Å, so it doesn't simply lie on the face as that was cut."]}, "run_times": ["a search for a fragment's layers with the learned potential PET-MAD (108 atoms): 2,797 s on 16 vCPUs (AMD EPYC).", "anneals by molecular dynamics, and relaxations with a learned potential, and not DFT (96 atoms): 98 s on one shared H100.", "relaxations with a learned potential, and not DFT (96 atoms): 2 s on one shared H100.", "rev-vdW-DF2 relaxation of a slab in our DFT code, 5 runs (96 atoms): 90 to 276 s each on 16 vCPUs (AMD EPYC).", "rev-vdW-DF2 single point on a slab in our DFT code, with a search for lower electronic states, 4 runs (96 to 109 atoms): 56 to 580 s each on 16 vCPUs (AMD EPYC, Intel Xeon).", "a search for a fragment's poses with the learned potential PET-MAD (97 atoms): 1,366 s on 16 vCPUs (Intel Xeon).", "a search for a step's saddles with the learned potential PET-MAD, 3 runs (97 to 109 atoms): 823 to 2,543 s each on 16 vCPUs (AMD EPYC, Intel Xeon).", "a search for a fragment's poses among spectators with the learned potential PET-MAD (109 atoms): 2,514 s on 16 vCPUs (Intel Xeon).", "rev-vdW-DF2 search for a saddle and its ends in our DFT code, with the learned potential PET-MAD choosing the steps (109 atoms): 3,487 s on 16 vCPUs (Intel Xeon).", "r²SCAN+rVV10 single point on a slab in our DFT code, with a search for lower electronic states, 2 runs (96 to 109 atoms): 174 to 246 s each on 16 vCPUs (AMD EPYC).", "optB88-vdW single point on a slab in our DFT code, with a search for lower electronic states, 2 runs (96 to 109 atoms): 95 to 136 s each on 16 vCPUs (Intel Xeon).", "RPBE single point on a slab in our DFT code, with a search for lower electronic states, 2 runs (96 to 109 atoms): 59 to 170 s each on 16 vCPUs (AMD EPYC).", "rev-vdW-DF2 force constants of an adsorbate by finite differences in our DFT code, 3 runs (109 atoms): 401 to 1,002 s each on 16 vCPUs (AMD EPYC, Intel Xeon)."]}